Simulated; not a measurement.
{"formula": "La4GeBiS2", "space_group": "P2/m", "property": "plasma frequency and Fermi velocity", "method": {"name": "r²SCAN+rVV10", "program": "The DFT code and BoltzTraP2 26.3.1", "known_error": "In our tests on 28 metals, its plasma frequencies missed the measured ones by 13% in the median and were mostly too high, most of all in the magnets Fe and FeSn, at 1.7 and 2.6 times the measured."}, "notes": ["BoltzTraP2 interpolated the bands from 666 irreducible k-points. The sums over the Fermi surface are at 300 K, without spin–orbit coupling. The plasma frequency is Drude's, unscreened. All electrons are taken to have one mean free path λ, which isn't calculated. Correlations that make electrons heavier are left out."], "structure": {"cell": {"a": 7.466, "b": 4.384, "c": 7.646, "beta": 109.76}, "sites": [["La", "2m", 0.2633, 0, 0.7668], ["La", "2n", 0.256, 0.5, 0.2415], ["Ge", "1a", 0, 0, 0], ["Bi", "1f", 0, 0.5, 0.5], ["S", "1e", 0.5, 0.5, 0], ["S", "1g", 0.5, 0, 0.5]], "relaxed_in": "r²SCAN+rVV10", "starting_structure": "a calculated one from the Alexandria database"}, "values": {"plasma_frequency_eV": 3.05, "rms_fermi_velocity_1e5_m_per_s": 5.82, "resistivity_times_mean_free_path_1e-16_ohm_m2": 31.0, "lowest_plasma_frequency_eV": 2.9, "highest_plasma_frequency_eV": 3.15, "resistivity_times_mean_free_path_along_best_axis_1e-16_ohm_m2": 29.3, "resistivity_times_mean_free_path_along_worst_axis_1e-16_ohm_m2": 33.0}, "ground_state": {"method": "r²SCAN+rVV10", "program": "dft", "energy_above_hull_meV_per_atom": 72, "magnetic_order": "none"}, "notes_on_the_results": {"notes": ["The plasma frequency is 3.15 eV along b, 3.09 at 7° from the normal to the bc plane and 2.90 at 7° from c, with a root mean square of 3.05. On their own k-mesh, these sums have 0.31 states per eV and atom at the Fermi level.", "The resistivity times λ is 29.3 × 10⁻¹⁶ Ω m² along b, 31.0 at 2° from the normal to the bc plane and 33.0 at 2° from c, with a harmonic mean of 31.0."]}, "run_times": {"this_property": ["r²SCAN+rVV10 single point with band energies, 5 runs (8 atoms, 200 k-points): from 9 s (bands at 99 k-points) to 20 s (bands at 666 k-points) on 16 vCPUs (AMD EPYC), summing to 77 s.", "BoltzTraP2, band interpolation and Boltzmann transport, 3 runs (8 atoms, 3 bands): from 2 s (259 irreducible k-points) to 3 s (666 irreducible k-points) on 4 vCPUs (AMD EPYC), summing to 8 s.", "Together these used 21 vCPU-minutes."]}}